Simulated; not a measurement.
{"formula": "Ba2TeCl2", "space_group": "P-3m1", "property": "Bader charges", "method": {"name": "r²SCAN+rVV10, with Bader's analysis of the density", "program": "our DFT code", "known_error": "In our tests on over 100 crystals, our DFT code's and VASP's mean charges of an element differed by 0.01 e in the median, and by about 0.3 e at most, in perchlorates, where our DFT code's match a calculation with all the electrons."}, "notes": ["A Bader charge is not an oxidation state: in a salt it's usually smaller, and in an alloy it also counts how the atoms share the space.", "Our own script averages the atoms' charges, and gives any maximum of the density on a bond between two like atoms of a non-metal or metalloid to those atoms.", "The values leave out spin–orbit coupling.", "The remaining notes are on the crystal's structure and ground state.", "The gap in r²SCAN+rVV10 is typically 20 to 30% too narrow, by our tests.", "With spin–orbit coupling a gap in r²SCAN+rVV10 is usually too narrow, so it needn't be nearer the real one than the gap without."], "values": {"mean_charges_e": {"Ba": 1.53, "Te": -1.4, "Cl": -0.83}, "mean_basin_volumes_Å3": {"Ba": 28.1, "Te": 55.6, "Cl": 33.4}}, "structure": {"cell": {"a": 5.047, "c": 8.3}, "sites": [["Ba", "2d", "1/3", "2/3", 0.2409], ["Te", "1a", 0, 0, 0], ["Cl", "2d", "1/3", "2/3", 0.6252]], "relaxed_in": "r²SCAN+rVV10", "starting_structure": "a calculated one, made by putting other elements into a structure from the Materials Project or the Crystallography Open Database and relaxing it with the learned potential PET-OMat"}, "ground_state": {"method": "r²SCAN+rVV10", "program": "our DFT code", "energy_above_hull_meV_per_atom": 18, "magnetic_order": "none"}, "notes_on_the_results": {"notes": ["The basins leave out 2% of the cell, where the density is under 0.001 electrons per bohr³."]}, "run_times": {"this_property": ["Our DFT code, r²SCAN+rVV10 single point with Bader charges (5 atoms, 243 k-points): 12 s on 4 vCPUs (Intel Xeon)."]}}